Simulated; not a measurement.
{"formula": "FeSn2F6", "space_group": "P-1", "property": "dielectric response", "method": {"name": "r²SCAN+U+rVV10 (U = 2.5 eV on Fe) finite displacements for the vibrations and the Born charges, by forces and Berry phases, and HSE06 perturbation theory for the electronic permittivity, at 0 K, in its magnetic order", "program": "dft", "known_error": "In our tests of this method on magnetic insulators in which HSE06 gave a value, most of them with a U, the electronic permittivity was typically 5% from the measured one (12 crystals, whose mean errors reached 10%), and the static one typically 7% (15, many measured at room temperature, whose mean errors reached 21%), but no tested crystal was made of layers or chains."}, "notes": ["Perturbation theory here doesn't take r²SCAN with spin, so the electronic permittivity is HSE06's, on the same structure.", "The indices and the reflectance, at normal incidence, hold well below the gap and above the vibrations, and the polarisability is by Clausius and Mossotti's relation. A single permittivity is a mean over directions, and the single index and the reflectance follow from the mean electronic permittivity. The principal indices are listed lowest first, and the birefringence is their spread.", "Tensors have x along a and y in the plane of a and b, and a Born tensor is that of the atom at its site's listed position, with a row for each direction of the field. An element's sites are numbered in the structure's order.", "The listed frequencies are harmonic, at Γ and transverse, with each degenerate set given once. Stability away from Γ wasn't calculated.", "The values leave out spin–orbit coupling.", "The remaining notes are on the crystal's structure and ground state.", "In our tests on five chlorides and bromides, the gap in r²SCAN with a U was up to 1.5 eV too narrow. We have tested no fluoride, whose gap may be several eV too narrow.", "r²SCAN+U+rVV10 can choose the wrong magnetic order, or give one to a crystal that really has none."], "structure": {"cell": {"a": 4.205, "b": 5.938, "c": 5.981, "alpha": 61.4, "beta": 90.04, "gamma": 89.73}, "sites": [["Fe", "1a", 0, 0, 0], ["Sn", "2i", 0.1612, 0.3372, 0.3306], ["F", "2i", 0.2021, 0.3699, 0.8879], ["F", "2i", 0.2054, 0.8896, 0.7634], ["F", "2i", 0.2007, 0.7378, 0.3666]], "relaxed_in": "r²SCAN+U+rVV10 (U = 2.5 eV on Fe)", "starting_structure": "a calculated one from the Alexandria database"}, "values": {"static_permittivity": 27.3, "electronic_permittivity": 3.08, "ionic_permittivity": 24.2, "refractive_index": 1.76, "principal_refractive_indices": [1.687, 1.777, 1.799], "birefringence": 0.113, "reflectance_below_the_gap": 0.075, "electronic_polarisability_Å3_per_formula_unit": 12.8, "static_permittivity_tensor": [[6.93, 1.81, -0.53], [1.81, 38.5, 5.1], [-0.53, 5.1, 36.4]], "electronic_permittivity_tensor": [[2.85, 0.02, 0], [0.02, 3.21, 0.04], [0, 0.04, 3.19]], "born_charges_e": [{"site": "Fe", "mean": 2.4, "tensor": [[1.32, -0.05, -0.09], [-0.15, 2.95, 0.05], [-0.13, 0.08, 2.92]]}, {"site": "Sn", "mean": 3.14, "tensor": [[2.91, -0.02, 0.02], [-0.02, 3.24, 0.15], [0.03, 0.13, 3.26]]}, {"site": "F1", "mean": -1.43, "tensor": [[-1.2, 0.13, -0.18], [0.14, -1.35, 0.1], [-0.35, 0.09, -1.74]]}, {"site": "F2", "mean": -1.44, "tensor": [[-1.19, -0.21, -0.01], [-0.31, -1.71, -0.06], [0.08, -0.03, -1.42]]}, {"site": "F3", "mean": -1.46, "tensor": [[-1.18, 0.13, 0.22], [0.27, -1.65, -0.21], [0.31, -0.22, -1.55]]}], "infrared_active_frequencies_cm-1": [84, 88, 100, 208, 218, 225, 239, 261, 282, 334, 349, 397], "permittivity_that_each_adds": [10.5, 7.7, 2.79, 0.22, 0.8, 0.87, 0.08, 0.29, 0.59, 0.02, 0.14, 0.13], "other_optical_frequencies_cm-1": [77, 101, 108, 139, 165, 177, 222, 236, 265, 269, 292, 414], "highest_polar_longitudinal_frequency_cm-1": 464}, "ground_state": {"method": "r²SCAN+U+rVV10", "program": "dft", "energy_above_hull_meV_per_atom": 85, "magnetic_order": "antiferromagnetic"}, "notes_on_the_results": {"notes": ["Light that passes straight through the layers has indices of 1.777 and 1.799, which differ by 0.022.", "For a field straight across the layers the static permittivity is 6.91. Of the 24.2 that the ions add to the mean permittivity, 10.5 comes from the vibration at 84 cm⁻¹ (kinetic energy 56% F, 32% Sn and 12% Fe), 7.70 from that at 88 cm⁻¹ (55% F, 30% Sn and 15% Fe) and 2.79 from that at 100 cm⁻¹ (43% Fe, 31% F and 27% Sn). The polar vibrations' mean frequency, weighted by what each adds and taken over inverse squares, is 93 cm⁻¹.", "The lowest optical vibration's kinetic energy is 85% Sn and 15% F, and the highest one's 100% F.", "The structure's symmetry forbids piezoelectricity.", "For comparison, the crystal was relaxed again and calculated wholly in PBEsol, with a U of 3.5 eV on Fe, without dispersion forces. Its volume there is 1.0% larger. Its gap on the k-mesh is then 3.18 eV. That gives a mean electronic permittivity of 3.42 and a static one of 28.1, with the lowest vibration at 77 cm⁻¹. That relaxation, and any run in PBEsol with phonons or Berry phases, count in this record's times, but not in its values.", "The remaining notes are on the crystal's structure and ground state.", "Another structure of this formula, one from Alexandria in space group P2_1/c, lies 34 meV per atom below the crystal."]}, "run_times": {"this_property": ["r²SCAN+U+rVV10 finite-difference Γ-point phonons with their ground state (18 atoms, 48 k-points, spin-polarised): 12 min on 16 vCPUs (AMD EPYC).", "r²SCAN+U+rVV10 single point with Berry-phase polarisation, 28 runs (18 atoms, 4×4×4 k-mesh, spin-polarised): 18 to 48 s each on 16 vCPUs, summing to 14 min.", "HSE06 single point (18 atoms, 12 k-points, spin-polarised): 1.9 min on 16 vCPUs (AMD EPYC).", "HSE06 DFPT permittivity and Born charges with their ground state (18 atoms, 12 k-points, further k-points of its own for the field's response, spin-polarised): 6.4 min on 16 vCPUs (Intel Xeon).", "PBEsol+U single point, 4 runs (18 atoms, spin-polarised): from 10 s (3×3×3 k-mesh, light settings) to 32 s (48 k-points) on 4 vCPUs (AMD EPYC), summing to 70 s.", "PBEsol+U search for the lowest filling of the orbitals, 2 runs (18 atoms, 12 k-points, spin-polarised, light settings): 9 to 18 s each on 4 vCPUs (AMD EPYC).", "PBEsol+U relaxation, 2 runs (18 atoms, spin-polarised): 21 s (48 k-points, 8 steps) and 22 s (150 k-points, 2 steps) on 16 vCPUs (AMD EPYC).", "PBEsol+U single point with band energies, 3 runs (18 atoms, 150 k-points, spin-polarised): from 16 s (bands at 40 k-points) to 27 s (bands at 181 k-points) on 16 vCPUs (AMD EPYC), summing to 61 s.", "PBEsol+U DFPT Γ-point phonons, permittivity and Born charges with their ground state (18 atoms, 48 k-points, 4×4×4 k-mesh for the field's response in a reduced basis, spin-polarised): 71 min on 16 vCPUs (Intel Xeon).", "Together these used 29 vCPU-hours."]}}